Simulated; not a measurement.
{"formula": "Mn3Nb6O11", "space_group": "P-3m1", "property": "infrared spectrum", "method": {"name": "r²SCAN+U (U = 1.7 eV on Mn), from the harmonic vibrations at Γ and the Born charges, with those charges from Berry phases, and with the electronic permittivity in HSE06", "program": "dft", "known_error": "In our tests of r²SCAN on 200 measured infrared and Raman lines of 41 crystals, half of the frequencies were within 1.6% and nine in ten within 7%, soft ones worst, but no intensity was compared with a measurement; none of those tests was on a magnet."}, "notes": ["In our tests HSE06's electronic permittivity was 5% below the measured one in MnO, and 7 to 25% below PBEsol+U's in four oxides.", "By symmetry, the optical modes are 6A1g + 8Eg, seen in Raman spectra alone; 8A2u + 11Eu, seen in infrared spectra alone; and 3A1u + 2A2g, seen in neither.", "Only a few kinds of bond are examined in naming a mode's motion, so it may also stretch others.", "The lines are at their harmonic, transverse frequencies. Stability away from Γ wasn't calculated. Intensities are areas, averaged over directions and for a mole of the formula as it's written. A relative one has the largest as 100, and is null where symmetry forbids the line. Brackets give the direction of the field that is absorbed. Only the main shares of the kinetic energy are given.", "The remaining notes are on the crystal's structure and ground state.", "In our tests on oxides of divalent Mn or Ni, the gap in r²SCAN with a U was mostly too narrow, by up to 1.8 eV.", "r²SCAN+U can choose the wrong magnetic order, or give one to a crystal that really has none."], "caution": "The crystal's structure or ground state is in some doubt; see the notes after the results.", "values": {"infrared_active_lines": 19, "strongest_line_cm-1": 577, "its_intensity_km_per_mol": 6478, "total_intensity_km_per_mol": 18483, "highest_polar_longitudinal_frequency_cm-1": 689, "lines": [{"frequency_cm-1": 129, "symmetry": "Eu (⊥ c)", "relative_intensity": 0, "raman_active": false, "kinetic_energy": "Mn 75%, Nb 17%"}, {"frequency_cm-1": 144, "symmetry": "Eg", "relative_intensity": null, "raman_active": true, "kinetic_energy": "Nb 66%, Mn 21%"}, {"frequency_cm-1": 144, "symmetry": "A2g", "relative_intensity": null, "raman_active": false, "kinetic_energy": "Nb 92%"}, {"frequency_cm-1": 173, "symmetry": "Eu (⊥ c)", "relative_intensity": 0, "raman_active": false, "kinetic_energy": "Mn 60%, Nb 35%"}, {"frequency_cm-1": 185, "symmetry": "A1u", "relative_intensity": null, "raman_active": false, "kinetic_energy": "Nb 94%"}, {"frequency_cm-1": 186, "symmetry": "Eg", "relative_intensity": null, "raman_active": true, "kinetic_energy": "Mn 66%, Nb 28%"}, {"frequency_cm-1": 187, "symmetry": "A2u (∥ c)", "relative_intensity": 0, "raman_active": false, "kinetic_energy": "Mn 84%"}, {"frequency_cm-1": 188, "symmetry": "A1g", "relative_intensity": null, "raman_active": true, "kinetic_energy": "Mn 92%"}, {"frequency_cm-1": 217, "symmetry": "Eg", "relative_intensity": null, "raman_active": true, "kinetic_energy": "Nb 91%"}, {"frequency_cm-1": 254, "symmetry": "Eu (⊥ c)", "relative_intensity": 4, "raman_active": false, "kinetic_energy": "Nb 52%, Mn 30%, O 18%"}, {"frequency_cm-1": 269, "symmetry": "A2u (∥ c)", "relative_intensity": 11, "raman_active": false, "kinetic_energy": "Mn 78%"}, {"frequency_cm-1": 280, "symmetry": "Eu (⊥ c)", "relative_intensity": 2, "raman_active": false, "kinetic_energy": "O 80%, Nb 15%"}, {"frequency_cm-1": 290, "symmetry": "A1g", "relative_intensity": null, "raman_active": true, "kinetic_energy": "Nb 87%"}, {"frequency_cm-1": 291, "symmetry": "Eu (⊥ c)", "relative_intensity": 2, "raman_active": false, "kinetic_energy": "Nb 90%"}, {"frequency_cm-1": 308, "symmetry": "Eg", "relative_intensity": null, "raman_active": true, "kinetic_energy": "Nb 74%, O 23%"}, {"frequency_cm-1": 317, "symmetry": "A2u (∥ c)", "relative_intensity": 1, "raman_active": false, "kinetic_energy": "Nb 68%, O 31%"}, {"frequency_cm-1": 332, "symmetry": "Eg", "relative_intensity": null, "raman_active": true, "kinetic_energy": "O 76%, Nb 18%", "motion": "stretches Mn–O"}, {"frequency_cm-1": 335, "symmetry": "A2u (∥ c)", "relative_intensity": 0, "raman_active": false, "kinetic_energy": "O 53%, Nb 38%"}, {"frequency_cm-1": 341, "symmetry": "Eu (⊥ c)", "relative_intensity": 32, "raman_active": false, "kinetic_energy": "O 85%", "motion": "stretches Mn–O"}, {"frequency_cm-1": 359, "symmetry": "Eg", "relative_intensity": null, "raman_active": true, "kinetic_energy": "O 85%", "motion": "stretches Nb–O"}, {"frequency_cm-1": 365, "symmetry": "Eu (⊥ c)", "relative_intensity": 26, "raman_active": false, "kinetic_energy": "O 94%", "motion": "stretches Nb–O"}, {"frequency_cm-1": 371, "symmetry": "A1g", "relative_intensity": null, "raman_active": true, "kinetic_energy": "Nb 95%"}, {"frequency_cm-1": 373, "symmetry": "A2g", "relative_intensity": null, "raman_active": false, "kinetic_energy": "O 92%", "motion": "stretches Nb–O"}, {"frequency_cm-1": 382, "symmetry": "A1u", "relative_intensity": null, "raman_active": false, "kinetic_energy": "O 94%", "motion": "stretches Nb–O"}, {"frequency_cm-1": 400, "symmetry": "A2u (∥ c)", "relative_intensity": 29, "raman_active": false, "kinetic_energy": "O 90%", "motion": "stretches Mn–O and Nb–O"}, {"frequency_cm-1": 420, "symmetry": "Eu (⊥ c)", "relative_intensity": 0, "raman_active": false, "kinetic_energy": "O 95%", "motion": "stretches Nb–O"}, {"frequency_cm-1": 441, "symmetry": "Eg", "relative_intensity": null, "raman_active": true, "kinetic_energy": "O 95%", "motion": "stretches Nb–O"}, {"frequency_cm-1": 450, "symmetry": "Eu (⊥ c)", "relative_intensity": 26, "raman_active": false, "kinetic_energy": "O 95%", "motion": "stretches Nb–O"}, {"frequency_cm-1": 461, "symmetry": "A1g", "relative_intensity": null, "raman_active": true, "kinetic_energy": "O 96%", "motion": "stretches Mn–O"}, {"frequency_cm-1": 462, "symmetry": "A2u (∥ c)", "relative_intensity": 10, "raman_active": false, "kinetic_energy": "O 93%", "motion": "stretches Nb–O"}, {"frequency_cm-1": 499, "symmetry": "A1g", "relative_intensity": null, "raman_active": true, "kinetic_energy": "O 92%", "motion": "stretches Mn–O"}, {"frequency_cm-1": 518, "symmetry": "A2u (∥ c)", "relative_intensity": 11, "raman_active": false, "kinetic_energy": "O 96%", "motion": "stretches Nb–O"}, {"frequency_cm-1": 520, "symmetry": "A1u", "relative_intensity": null, "raman_active": false, "kinetic_energy": "O 99%", "motion": "stretches Nb–O"}, {"frequency_cm-1": 546, "symmetry": "Eu (⊥ c)", "relative_intensity": 6, "raman_active": false, "kinetic_energy": "O 96%", "motion": "stretches Nb–O"}, {"frequency_cm-1": 562, "symmetry": "Eg", "relative_intensity": null, "raman_active": true, "kinetic_energy": "O 93%", "motion": "stretches Nb–O and Mn–O"}, {"frequency_cm-1": 577, "symmetry": "Eu (⊥ c)", "relative_intensity": 100, "raman_active": false, "kinetic_energy": "O 96%", "motion": "stretches Nb–O"}, {"frequency_cm-1": 614, "symmetry": "A2u (∥ c)", "relative_intensity": 23, "raman_active": false, "kinetic_energy": "O 95%", "motion": "stretches Nb–O and Mn–O"}, {"frequency_cm-1": 683, "symmetry": "A1g", "relative_intensity": null, "raman_active": true, "kinetic_energy": "O 89%", "motion": "stretches Nb–O and Mn–O"}]}, "structure": {"cell": {"a": 6.086, "c": 7.646}, "sites": [["Mn", "1a", 0, 0, 0], ["Mn", "2d", "1/3", "2/3", 0.0697], ["Nb", "6i", 0.1543, 0.8457, 0.6486], ["O", "2d", "1/3", "2/3", 0.8029], ["O", "3f", 0.5, 0, 0.5], ["O", "6i", 0.1566, 0.8434, 0.1841]], "relaxed_in": "r²SCAN+U (U = 1.7 eV on Mn)", "starting_structure": "a calculated one from the Materials Project"}, "ground_state": {"method": "r²SCAN+U", "program": "dft", "energy_above_hull_meV_per_atom": 0, "magnetic_order": "antiferromagnetic", "kind_of_order_is_decided_in_this_method": false}, "notes_on_the_results": {"notes": ["The Born charges, as means over directions and each element's atoms, are 2.69 for Mn, 3.09 for Nb and −2.42 for O. A line's dipole needn't follow from the mean Born charges, since their principal values run from 1.48 to 4.35 for Mn, from 2.39 to 4.00 for Nb and from −5.57 to −0.67 for O.", "The remaining notes are on the crystal's structure and ground state.", "The lowest calculated mixture of competing phases rests on the fitted energy of Mn, with which that metal's compounds are usually off by 0.1 eV for each of its atoms, and seldom by over 0.3. Alloys and other metal-rich compounds of Mn are left out in r²SCAN+U, and one of them might lower the mixture.", "The magnetic order is undecided, since the lowest states are too close to rank with confidence.", "The gap depends on the order: in r²SCAN+U and on the same k-points, another state, with a net moment of 5.0 μB per formula unit, has a gap that is 0.11 eV narrower."]}, "run_times": {"this_property": ["r²SCAN+U finite-difference Γ-point phonons with their ground state (40 atoms, 50 k-points, spin-polarised): 31 min on 16 vCPUs (AMD EPYC).", "r²SCAN+U single point with Berry-phase polarisation, 16 runs (40 atoms, 108 k-points, spin-polarised): 2.7 to 16 min each on 16 vCPUs (AMD EPYC), summing to 2.8 h.", "HSE06 single point (40 atoms, 36 k-points, spin-polarised): 99 s on 16 vCPUs (AMD EPYC).", "HSE06 DFPT permittivity and Born charges with their ground state, stopped by an error (40 atoms, 36 k-points, spin-polarised): 8.4 min on 32 vCPUs (AMD EPYC).", "HSE06 DFPT permittivity and Born charges with their ground state (40 atoms, 36 k-points, spin-polarised): 1.9 h on 32 vCPUs (AMD EPYC).", "Together these used 118 vCPU-hours."]}}